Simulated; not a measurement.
{"formula": "Sm3BiO7", "space_group": "Cmcm", "property": "refractive index and optical absorption", "method": {"name": "r²SCAN by independent particles, moved to HSE06's gap, without excitons, local fields, phonons or spin–orbit coupling", "program": "our DFT code", "known_error": "We have no test with 4f electrons held in the core, and in our tests on 54 other crystals with direct gaps over 1.2 eV, it missed the refractive index measured below the gap by 3% on average."}, "notes": ["If p, d or f levels of Bi form a band edge, spin–orbit coupling mixes them, which can brighten a weak or forbidden transition, though not one that parity forbids, and can shrink the spread between polarisations. The 4f electrons of Sm are held in the core, so every transition from or to them is missing, and the real crystal can absorb light below these onsets.", "The onsets share the error of HSE06's gap. In our tests on six semiconductors with 4f electrons in the core, HSE06's gap was narrower than the measured one, mostly an edge of absorption, by 0.35 eV on average and by up to 0.6.", "The remaining notes are on the crystal's structure and ground state.", "Sm is calculated as trivalent, with its 4f electrons held in the core, so their moment and levels are left out. Its PAW file is pslibrary's, regenerated with an added f projector that was set by agreement with VASP.", "Sm's empty 4f level may really lie below the conduction band, and narrow the gap.", "The gap in r²SCAN is typically 20 to 30% too narrow, by our tests.", "The ground state's values with spin–orbit coupling are our DFT code's without it, plus the changes that VASP finds in r²SCAN, since our DFT code can't add it with our PAW files that hold 4f electrons in the core."], "values": {"refractive_index_at_long_wavelengths": 2.07, "electronic_permittivity": 4.29, "refractive_index_at_589_nm": 2.15, "refractive_index_at_589_nm_by_polarisation": {"along a": 2.17, "along b": 2.15, "along c": 2.12}, "birefringence_at_long_wavelengths": 0.048, "birefringence_at_589_nm": 0.051, "abbe_number": 17, "onset_of_direct_absorption_at_1_per_μm_eV": 3.02, "onset_above_band_gap_eV": 0.34, "onset_of_direct_absorption_at_10_per_μm_eV": 3.71, "direct_absorption_at_589_nm_per_μm": 0, "efficiency_of_an_ideal_solar_cell_0.5_μm_thick_by_direct_absorption_percent": 3.8}, "structure": {"cell": {"a": 7.66, "b": 10.856, "c": 7.763}, "sites": [["Sm", "4a", 0, 0, 0], ["Sm", "8g", 0.2338, 0.2656, 0.25], ["Bi", "4b", 0, 0.5, 0], ["O", "4c", 0, 0.1355, 0.25], ["O", "4c", 0, 0.4219, 0.25], ["O", "4c", 0, 0.8696, 0.25], ["O", "16h", 0.2037, 0.3749, 0.529]], "relaxed_in": "r²SCAN", "starting_structure": "a calculated one from the Alexandria database"}, "ground_state": {"method": "r²SCAN", "program": "our DFT code", "energy_above_hull_meV_per_atom": 0, "magnetic_order_without_4f_moments": "none"}, "notes_on_the_results": {"notes": ["Every transition is moved up by 0.95 eV, which makes the least direct gap 2.95 eV, as in HSE06. The band gap in HSE06 is 2.68 eV, and without phonons nothing is absorbed between the two.", "The transition across r²SCAN's least direct gap, at Γ, is weak: its Kane energy 2|p|²/m is 0.39 eV, as a mean over polarisations (1.2 along a, 0.00 along b and 0.00 along c). The first transition at that point whose mean Kane energy is 1 eV or more lies 0.75 eV higher.", "Some polarisation reaches 1 per μm at 2.95 eV, and at 3.52 eV all of them do, a spread of 0.57 eV. By axis, it is first reached at 2.95 eV along a, 3.52 eV along b and 3.12 eV along c.", "Up to 10 eV, the mean ε₂, smoothed by 0.1 eV, has peaks of 1.9 at 4.1 eV, 2.1 at 4.9 eV, 5.8 at 8.0 eV and 6.3 at 9.7 eV.", "Sunlight (AM1.5G) offers 4.2 mA/cm² above the band gap of 2.68 eV, of which a film 500 nm thick on a mirror, with no reflection at its front, absorbs 1.8 by direct transitions. With only the radiative loss of a perfect absorber with that gap, a film's efficiency would be 3.8%."]}, "run_times": {"this_property": ["Our DFT code, HSE06 single point with band energies (22 atoms, 45 k-points, bands at 6 k-points): 6.8 min on 16 vCPUs (Intel Xeon).", "Our DFT code, r²SCAN single point with independent-particle optics (22 atoms, 60 k-points, 30-point k-mesh for the optics, 189 bands, k·p interpolation between the k-points): 2.7 min on 4 vCPUs (Intel Xeon).", "Our DFT code, r²SCAN single point with independent-particle optics (22 atoms, 60 k-points, 1 k-point for the optics, 62 empty bands): 47 s on 4 vCPUs (Intel Xeon).", "Together these used 2.1 vCPU-hours."]}}